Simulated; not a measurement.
{"formula": "Mn3Co", "space_group": "P4/mmm", "property": "plasma frequency and Fermi velocity", "method": {"name": "r²SCAN", "program": "The DFT code and BoltzTraP2 26.3.1", "known_error": "In our tests on 28 metals, its plasma frequencies missed the measured ones by 13% in the median and were mostly too high, most of all in the magnets Fe and FeSn, at 1.7 and 2.6 times the measured."}, "notes": ["BoltzTraP2 interpolated the bands from 360 irreducible k-points. The sums over the Fermi surface are at 300 K, without spin–orbit coupling. The plasma frequency is Drude's, unscreened. All electrons are taken to have one mean free path λ, which isn't calculated. Correlations that make electrons heavier are left out.", "These are the figures of the magnetic order that is given, and can change much with that order.", "The remaining notes are on the crystal's structure and ground state.", "r²SCAN puts the magnetic metals Cr, Fe and Co too low in energy beside many of their compounds, so one that has been made can seem unstable, most of all where that element is among its competing phases.", "r²SCAN can give a metal moments that are too large, or that the real one lacks, and can choose the wrong order.", "r²SCAN's large moments on Mn made several metals' volumes over 5% too large in our tests."], "caution": "The crystal's structure or ground state is in some doubt; see the notes after the results.", "structure": {"cell": {"a": 4.049, "c": 3.153}, "sites": [["Mn", "1a", 0, 0, 0], ["Mn", "2e", 0, 0.5, 0.5], ["Co", "1c", 0.5, 0.5, 0]], "relaxed_in": "r²SCAN", "starting_structure": "a calculated one from the Alexandria database"}, "values": {"plasma_frequency_eV": 3.67, "rms_fermi_velocity_1e5_m_per_s": 3.17, "resistivity_times_mean_free_path_1e-16_ohm_m2": 12.4, "lowest_plasma_frequency_eV": 3.55, "highest_plasma_frequency_eV": 3.73, "resistivity_times_mean_free_path_along_best_axis_1e-16_ohm_m2": 12.3, "resistivity_times_mean_free_path_along_worst_axis_1e-16_ohm_m2": 12.8, "spin_polarisation_of_current_percent": 28}, "ground_state": {"method": "r²SCAN", "program": "dft", "energy_above_hull_meV_per_atom": 73, "magnetic_order": "ferrimagnetic"}, "notes_on_the_results": {"notes": ["The plasma frequency is 3.73 eV in the ab plane and 3.55 along c, with a root mean square of 3.67.", "The resistivity times λ is 12.3 × 10⁻¹⁶ Ω m² in the ab plane and 12.8 along c, with a harmonic mean of 12.4.", "The mean plasma frequency is 2.94 eV for the majority spin and 2.21 eV for the minority spin, which add in squares. In these sums the two spins have 0.36 and 0.30 states per eV and atom, with root-mean-square velocities of 3.45 and 2.81 × 10⁵ m/s. With one relaxation time, the current's spin polarisation is 28%, in favour of the majority spin.", "The remaining notes are on the crystal's structure and ground state.", "The crystal's relaxation moved far from the starting structure.", "The crystal's relaxation began in space group Cmmm with 4 atoms in the primitive cell, and ended within 0.03 Å of the higher symmetry of space group P4/mmm.", "Another structure of this formula, one from the Materials Project in space group Cmcm, lies 9 meV per atom below the crystal."]}, "run_times": {"this_property": ["r²SCAN single point with band energies, 3 runs (4 atoms, 4,056 k-points, spin-polarised): from 6 s (bands at 140 k-points) to 10 s (bands at 360 k-points) on 16 vCPUs, summing to 22 s.", "BoltzTraP2, band interpolation and Boltzmann transport, 2 runs (4 atoms, 10 bands): 6 s (140 irreducible k-points) and 6 s (360 irreducible k-points) on 4 vCPUs (Intel Xeon).", "Together these used 6.7 vCPU-minutes."]}}